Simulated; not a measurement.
{"formula": "CrF3", "space_group": "R-3c", "property": "vacancy", "of": {"defect": "Cr vacancy", "charge": 0}, "method": {"name": "r²SCAN+U (U = 1 eV on Cr) supercell, relaxed in a fixed cell", "program": "dft", "known_error": ""}, "notes": ["It is in an antiferromagnetic supercell of 104 atoms that repeats every 11.2 Å.", "With a U, the energy of elemental Cr has a shift that is fitted to measured formation enthalpies.", "In the compound the chemical potential of Cr is at most its element's, and wherever it is lower, the vacancy costs less by as much.", "Only the neutral defect was calculated, though in a crystal with a gap a charged one may cost less.", "The remaining notes are on the crystal's structure and ground state.", "In our tests on five chlorides and bromides, the gap in r²SCAN with a U was up to 1.5 eV too narrow. We have tested no fluoride, whose gap may be several eV too narrow.", "r²SCAN+U can choose the wrong magnetic order, or give one to a crystal that really has none."], "caution": "The crystal's structure or ground state is in some doubt; see the notes after the results.", "values": {"formation_energy_with_its_atom_put_in_its_element_eV": 11.2, "element_as": "Cr's fitted energy", "change_of_net_moment_muB": 0.0}, "structure": {"cell": {"a": 4.916, "c": 13.296}, "sites": [["Cr", "6b", 0, 0, 0], ["F", "18e", 0.3685, 0, 0.25]], "relaxed_in": "r²SCAN+U (U = 1 eV on Cr)", "starting_structure": "a measured one from the Crystallography Open Database"}, "ground_state": {"method": "r²SCAN+U", "program": "dft", "energy_above_hull_meV_per_atom": 0, "magnetic_order": "antiferromagnetic"}, "notes_on_the_results": {"notes": ["Relaxing moves the nearest atoms: 6 F by 0.12 Å outwards on average.", "The crystal's gap in r²SCAN+U is 3.56 eV, and the vacancy leaves 5.0 electrons in it, about 0.5 eV above the valence band (from 0.3 to 0.8 eV in this cell), and 3.0 empty states in it, about 0.8 eV above the valence band. Further filled levels lie up to about 0.3 eV above the valence band.", "If Cr's charge in the crystal is +3, as was assumed, its vacancy leaves three holes. A U can hold them on single atoms, so relaxations were started with them on chosen atoms, and with none chosen. In the lowest, they go partly to 6 Cr at 3.6 Å from the empty site. The moment within those atoms' spheres is 1.9 to 2.0 μB, against 2.4 in the crystal. Of the three starts, two ended in that state. The start on 2 Cr at 3.6 Å and 1 Cr at 4.9 Å didn't finish, and might be lower. No start put a lone hole on a single anion. Other placements may be lower.", "A learned potential (PET-OMat) gave DFT its first guess, and found no other low minimum by pushing the atoms around this vacancy. Three further starting structures for DFT had a new bond between two of the vacancy's anions, or one anion moved into the empty site. Those gave no clearly lower form.", "The remaining notes are on the crystal's structure and ground state.", "In rougher runs, whose k-points may differ, another magnetic order lies only 2.6 meV per Cr above the one that is given, and has a gap in r²SCAN+U that is about 0.5 eV narrower."]}, "run_times": {"this_property": ["The learned potential PET-OMat, relaxations of a supercell with a vacancy (103 atoms, 1 defect position): 82 s on 16 vCPUs (AMD EPYC).", "r²SCAN+U relaxation in a fixed cell, 13 runs (2×2×2 k-mesh, spin-polarised): from 60 s (103 atoms, 6 steps) to 18 min (103 atoms, 18 steps) on 16 vCPUs (AMD EPYC), summing to 1.7 h.", "r²SCAN+U relaxation in a fixed cell, with its SCF unconverged (103 atoms, 2×2×2 k-mesh, spin-polarised): 21 min on 16 vCPUs (AMD EPYC).", "r²SCAN+U single point (8 atoms, 104 k-points, spin-polarised): 9 s on 4 vCPUs (AMD EPYC).", "r²SCAN+U single point, 2 runs (spin-polarised): 13 s (8 atoms, 351 k-points) and 7.0 min (103 atoms, 3×3×3 k-mesh) on 16 vCPUs (AMD EPYC).", "Together these used 35 vCPU-hours.", "Its runs, timed or not, include those on the perfect crystal, but not any shared ones behind its element's energy."]}}